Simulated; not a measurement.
{"formula": "CoSnBr6", "space_group": "C2/c", "property": "effective masses", "method": {"name": "r²SCAN+U+rVV10 without spin–orbit coupling or phonons, as the bare bands' conductivity masses, averaged over each edge's carriers at 300 K", "program": "The DFT code and BoltzTraP2 26.3.1"}, "notes": ["The layers lie in the ab plane.", "A carrier's mass is the harmonic mean over directions.", "The distance to the next band is the least at one k-point, among the states within 0.1 eV of the edge.", "Spin–orbit coupling on its heavy atoms can change the masses markedly.", "The moments are held in their order, which a real crystal may have lost at 300 K. Another order, even of nearly the same energy, can halve or double a heavy mass.", "These masses can depend strongly on the U, and with the same U two codes differed by a quarter in one of our tests. Real carriers in such a crystal may hop as small polarons, which are left out.", "Coordinates of k are in the reciprocal axes of the conventional cell.", "The remaining notes are on the crystal's structure and ground state.", "The crystal's structure is within 0.1 Å of space group P-31c.", "In our tests on five chlorides and bromides, the gap in r²SCAN with a U was up to 1.5 eV too narrow.", "r²SCAN+U+rVV10 can choose the wrong magnetic order, or give one to a crystal that really has none.", "With a U, an order of the d orbitals can distort a crystal far more than it really does."], "caution": "Some of these results are doubtful; see the notes after them.", "structure": {"cell": {"a": 6.527, "b": 11.377, "c": 12.416, "beta": 90.37}, "sites": [["Co", "4e", 0, 0.0005, 0.25], ["Sn", "4e", 0, 0.3334, 0.25], ["Br", "8f", 0.149, 0.1656, 0.3723], ["Br", "8f", 0.1721, 0.1582, 0.8709], ["Br", "8f", 0.177, 0.4934, 0.3713]], "relaxed_in": "r²SCAN+U+rVV10 (U = 2.3 eV on Co)", "starting_structure": "a calculated one, made by putting other elements into a structure from the Materials Project or the Crystallography Open Database and relaxing it with the learned potential PET-OMat"}, "values": {"electron_mass_mₑ": 3.0, "electron_masses_by_direction_mₑ": {"along b": 1.2, "along a": 5.5, "along c": 43}, "electron_mass_within_layers_mₑ": 2.0, "electron_density_of_states_mass_mₑ": 4.7, "effective_density_of_conduction_states_at_300_K_per_cm3": 2.6e+20, "conduction_bottom_at": "zone-boundary point k = (0, 1, 0.5)", "distance_to_the_next_conduction_band_of_its_spin_eV": 0.09, "hole_mass_mₑ": 4.2, "hole_masses_by_direction_mₑ": {"along a": 2.5, "along b": 3.4, "along c": 44}, "hole_mass_within_layers_mₑ": 2.9, "hole_density_of_states_mass_mₑ": 9.0, "effective_density_of_valence_states_at_300_K_per_cm3": 6.8e+20, "valence_top_at": "Γ", "distance_to_the_next_valence_band_of_its_spin_eV": 0.0}, "ground_state": {"method": "r²SCAN+U+rVV10", "program": "dft", "energy_above_hull_meV_per_atom": 0, "magnetic_order": "antiferromagnetic"}, "notes_on_the_results": {"notes": ["The remaining notes are on the crystal's structure and ground state.", "The crystal's relaxation began in space group P-31c with 16 atoms in the primitive cell, and didn't keep that symmetry."], "on_the_method": {"known_error": "We have no test on magnets or on bands as narrow as its holes', whose masses depend strongly on the functional and the U, and whose real carriers often hop as small polarons."}}, "run_times": {"this_property": ["r²SCAN+U+rVV10 single point with band energies, 7 runs (16 atoms, 108 k-points, spin-polarised): from 40 s (bands at 24 k-points) to 3.6 min (bands at 320 k-points) on 16 vCPUs, summing to 13 min.", "BoltzTraP2, band interpolation and Boltzmann transport (16 atoms, 22 bands, 549 irreducible k-points): 20 s on 4 vCPUs (Intel Xeon).", "Together these used 3.4 vCPU-hours."]}}